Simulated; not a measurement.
{"formula": "BiMg2AlO6", "space_group": "R3", "property": "second-order optical susceptibility", "method": {"name": "r²SCAN perturbation theory to third order, for the electrons at low frequency with the ions held", "program": "The DFT code, with our own scripts for the figures over directions", "known_error": "In our tests on 17 crystals with gaps over 1.5 eV in r²SCAN, a main entry was typically 15% from the one measured with infrared light and at worst 3 times it, in NaNO₂, and small entries were far rougher."}, "notes": ["The response has local fields but no excitons, and keeps r²SCAN's own gap, which is about 2.2 eV on its k-mesh, though a mesh can miss the band edges.", "d is half of χ⁽²⁾, in Voigt's notation with x along a and z along c. Symmetry, and Kleinman's at low frequency, gives the entries that aren't listed, and all change sign in the inverted crystal.", "A powder's d is Kurtz and Perry's root mean square over orientations, which ignores phase matching. The largest d is a size, without its sign.", "Miller's ratio is the powder's d over the cube of the mean linear susceptibility.", "Where a cation has a lone pair, as Pb, Bi and Sn can, r²SCAN can greatly overstate the polar distortion, as it did in PbTiO₃ and Sn₂P₂S₆.", "The tests that give the known error had no compound of Bi.", "The values leave out spin–orbit coupling.", "The remaining notes are on the crystal's structure and ground state.", "The gap in r²SCAN is typically 20 to 30% too narrow, by our tests."], "structure": {"cell": {"a": 5.16, "c": 13.778}, "sites": [["Bi", "3a", 0, 0, 0], ["Mg", "3a", 0, 0, 0.2084], ["Mg", "3a", 0, 0, 0.7125], ["Al", "3a", 0, 0, 0.5014], ["O", "9b", 0.0078, 0.641, 0.7715], ["O", "9b", 0.0443, 0.3807, 0.2651]], "relaxed_in": "r²SCAN", "starting_structure": "a calculated one from the Alexandria database"}, "values": {"powder_d_pm_per_V": 6.73, "largest_d_with_pump_and_harmonic_polarised_alike_pm_per_V": 8.51, "light_polarised_for_that_d": "at θ = 87° from z and φ = −43° from x", "d_pm_per_V": {"d33": 8.1, "d22": -6.45, "d11": 5.49, "d31": -0.5}, "refractive_indices_for_light_polarised": {"across c": 2.051, "along c": 2.073}, "miller_ratio_pm_per_V": 0.198}, "ground_state": {"method": "r²SCAN", "program": "dft", "energy_above_hull_meV_per_atom": 50, "magnetic_order": "none"}, "run_times": {"this_property": ["r²SCAN DFPT Raman tensors and χ⁽²⁾ with their ground state (10 atoms, 5×5×5 k-mesh, 6×6×6 k-mesh for the density and further k-points of its own for the field's response): 71 s on 16 vCPUs (Intel Xeon)."]}}